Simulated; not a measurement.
{"formula": "InGa7O12", "space_group": "P-1", "property": "point defect", "of": {"defect": "Mg on Ga's site", "site": ["Ga", "2i", 0.2801, 0.0402, 0.0355]}, "method": {"name": "r²SCAN supercell at one k-point, searched from several starting structures in PBEsol, relaxed in VASP, given its energies by single points in our DFT code, corrected for its size, and set against HSE06's band edges", "program": "VASP 6.6.1 for the supercells' structures, with our DFT code for their energies, our DFT code for the band edges and the permittivity, and pydefect 0.10.1 for the correction", "known_error": "Twenty-four acceptors' levels were 0.26 eV from measured ones on average, and mostly too deep, and localised holes were up to 0.8 eV too deep; formation energies were 0.5 eV off for Schottky and Frenkel pairs, nearly all in halides, and a like calculation of neutral oxygen vacancies was 0.8 eV off. All those tests but the oxygen vacancies' had VASP's energies for the supercells, and not our DFT code's. The cells weren't relaxed again in our DFT code, which would usually change the energies only slightly. A capture's relaxation and emission peak are more sensitive to that."}, "notes": ["Charges from +1 to −1 were calculated, in a supercell of 120 atoms whose images lie 9.9 Å apart. There, at one mean-value k-point, away from Γ, VASP relaxed eleven defect structures with PBEsol, and then, with r²SCAN, the best at each charge that the defect held. A relaxation stops, often at its first step in the second functional, once it is predicted to gain under 4 meV more in the first or 8 meV in the second, and that gain is counted. One that runs out of steps may have up to 50 meV left. The size correction (after Kumagai and Oba) uses a static permittivity of 9.9 to 12.3 by axis. Of three sites it is on the one that is lowest at a charge of −1, by 0.24 and 0.27 eV in PBEsol. Its other charges were started only there, and on another site its levels may differ. Of the seven sites that Ga has, only three were calculated.", "The remaining notes are on the crystal's structure and ground state.", "The gap in r²SCAN is typically 20 to 30% too narrow, by our tests."], "caution": "Some of these results are doubtful; see the notes after them.", "values": {"host_band_gap_eV": 3.94, "stable_charges": [0, -1], "further_charges_may_be_stable": true, "transition_levels": [{"charges": "0/-1", "above_valence_band_eV": 1.32, "below_conduction_band_eV": 2.61, "kind": "hole localised at the defect"}], "formation_energy_with_fermi_level_at_valence_band_top_eV": {"+1": null, "0": 1.85, "-1": 3.17}, "formation_energy_with_fermi_level_in_mid_gap_eV": 1.2, "growth_for_these_energies": {"favours_the_defect": "most", "chemical_potentials_from_elements_at_0_K_eV": {"Mg": -5.21, "Ga": -3.57}, "in_equilibrium_with": ["the phases into which the crystal would decompose, in its place", "O₂ gas at 1000 K and 1 bar", "solid InGaO₃ from the Materials Project", "solid MgGa₂O₄ from OQMD"]}, "unpaired_electrons": {"0": 1, "-1": 0}, "capture_of_a_carrier": {"charge_before": 0, "captures": "electron", "zero_phonon_line_eV": 2.61, "relaxation_energy_eV": 1.11, "mean_phonon_energy_meV": 59, "huang_rhys_factor": 18.9, "classical_barrier_to_nonradiative_capture_eV": 0.51, "emission_peak_if_radiative_eV": 1.51, "emission_width_at_300_K_eV": 0.67}}, "structure": {"cell": {"a": 7.648, "b": 7.747, "c": 8.508, "alpha": 72.23, "beta": 75.52, "gamma": 67.08}, "sites": [["In", "2i", 0.0227, 0.2895, 0.2882], ["Ga", "2i", 0.0923, 0.0959, 0.7071], ["Ga", "2i", 0.1645, 0.6662, 0.0469], ["Ga", "2i", 0.2274, 0.4593, 0.4589], ["Ga", "2i", 0.2801, 0.0402, 0.0355], ["Ga", "2i", 0.3498, 0.8414, 0.4509], ["Ga", "2i", 0.4175, 0.4071, 0.7948], ["Ga", "2i", 0.4774, 0.2107, 0.2099], ["O", "2i", 0.0352, 0.3173, 0.536], ["O", "2i", 0.0561, 0.2724, 0.0384], ["O", "2i", 0.1259, 0.8711, 0.1334], ["O", "2i", 0.1369, 0.8988, 0.6093], ["O", "2i", 0.2163, 0.4606, 0.6877], ["O", "2i", 0.2259, 0.4456, 0.2201], ["O", "2i", 0.3023, 0.0197, 0.8104], ["O", "2i", 0.3021, 0.0537, 0.2687], ["O", "2i", 0.3708, 0.6182, 0.8786], ["O", "2i", 0.3724, 0.6361, 0.3702], ["O", "2i", 0.4452, 0.2248, 0.4411], ["O", "2i", 0.4649, 0.1912, 0.973]], "relaxed_in": "r²SCAN", "starting_structure": "an ordered model of a disordered alloy, made by putting other elements into a structure from the Materials Project or the Crystallography Open Database and relaxing it with the learned potential PET-OMat"}, "ground_state": {"method": "r²SCAN", "program": "our DFT code", "energy_above_hull_meV_per_atom": 7, "magnetic_order": "none"}, "notes_on_the_results": {"notes": ["Aligned by the mean electrostatic potential, HSE06's valence-band top lies 0.85 eV below r²SCAN's, and its conduction-band bottom 0.31 eV above r²SCAN's, whose gap is 2.78 eV with the supercell's settings. Unless it is said below, a deep level stays put while those edges move, so its depth changes by that edge's shift.", "The formation energies and levels are from single points in our DFT code with r²SCAN, at the same k-point, on the structures that VASP relaxed: the perfect cell's and the defect's at charges of +1, 0 and −1, and also as the trapped hole distorts it. The elements' energies are our DFT code's too, as the chemical potentials are. The structures, the spins, the orbitals that decide which states count and the relaxation that follows a capture are VASP's. So are r²SCAN's own gap and band edges above, and the energy by which the perfect crystal traps a carrier, which therefore compares only roughly with the energies here.", "At the level (0/−1) the hole is localised on a single O (one with 2 Ga and 1 Mg neighbours). Its energy is taken from the orbital that it empties, in the distorted cell with that orbital filled, since r²SCAN would spread it out, and moves with the valence-band top from r²SCAN to HSE06. It isn't known whether the defect can turn positive, since no starting structure put a second hole into the first one's distortion.", "At a charge of −1, it has 6 O at 2.00 to 2.14 Å, where Ga had 6 O at 1.93 to 2.08 Å. At a charge of 0 the defect has the localised hole. 67% of its orbital is on one O, with 19% on another O nearby. The first O's 2 bonds to Ga, of 1.82 Å, lengthen by 0.10 Å, and its bond to Mg, of 2.01 Å, lengthens by 0.13 Å. Farther out, one O at 2.84 Å moves most, by 0.22 Å inwards.", "At a charge of +1 it or the atoms near it can rearrange, but the best such structure that was found didn't come out stable: it has 6 O at 1.94 to 2.16 Å, where Ga had 6 O at 1.93 to 2.08 Å, and lies 0.3 Å off the site, and one O atom has moved 1.0 Å off its site.", "These energies put the crystal 7 meV per atom above its competing phases of other formulas, which is within the functional's error, so it is taken as level with them, which narrows the chemical potentials' range or fixes them.", "At a charge of 0 the defect can capture an electron from the conduction-band bottom, which frees 2.61 eV. The atoms then move, by 2.2 amu^½ Å in mass-weighted distance, and give 1.11 eV to phonons, so the emission peaks at 1.51 eV. Of that relaxation, 0.30 eV is the correction for the cell's size, mostly for the ions' polarisation beyond it. The motion and its forces are only those within the cell. By the forces that set off that motion, the phonons' mean energy is 59 meV, and so the Huang–Rhys factor is 19. That makes the band 0.60 eV wide at half its height in the cold, and 0.67 eV at 300 K. The two states' parabolas cross 0.51 eV up, which is the classical barrier to capture without light. Any error in HSE06's gap passes into these energies. Stiff modes rule the phonons' mean energy, so the Huang–Rhys factor is a lower bound. In our tests in GaN, this method's emission peaks were 0.15 to 0.9 eV too low.", "By this method a hole also traps itself in the perfect crystal, by 0.78 eV, so no more than the rest of its depth binds it to the defect.", "O₂ is taken as no richer than at 1000 K and 1 bar, and all else is at 0 K. With the Fermi level less than 0.77 eV below the conduction-band bottom its energy is below zero, so it would form until it had pushed the Fermi level back.", "Only the nearest neighbours are listed, so longer bonds may be left out. HSE06 often makes so wide a gap too narrow, by a few tenths of an eV or, in the widest, by over 2 eV, so levels may lie further from one edge or both than is given, and one just inside the true gap may be missed. The edges' error also passes into the formation energies of charged states, and of those with a shallow or localised carrier.", "With two or more holes, this defect may have a lower structure than the search found, since two O atoms can then bond, and not every pair was tried. So the values that this is likeliest to change aren't given, and the others are for the structures that were found."]}, "run_times": {"this_property": ["Our DFT code, r²SCAN single point, 6 runs: from 18 s (40 atoms, 3×3×3 k-mesh) to 3.1 min (120 atoms, 1 k-point, spin-polarised) on 4 vCPUs (Intel Xeon), summing to 9.6 min.", "Our DFT code, HSE06 single point (40 atoms, 3×3×3 k-mesh): 2.3 min on 32 vCPUs (AMD EPYC).", "Our DFT code, r²SCAN single point with band energies, 2 runs (40 atoms, 48 k-points): 41 s (bands at 4 k-points) and 84 s (bands at 13 k-points) on 4 vCPUs (Intel Xeon).", "Our DFT code, r²SCAN DFPT Γ-point phonons, permittivity and Born charges with their ground state (40 atoms, 48 k-points, further k-points of its own for the field's response): 7.9 min on 16 vCPUs (AMD EPYC).", "pydefect, finite-size charge corrections, 20 runs: 2 to 6 s each on 4 vCPUs, summing to 63 s.", "Its runs, timed or not, include those on the perfect crystal, and any on an element, but not those behind its hull of competing phases."]}}